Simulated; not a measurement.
{"material": "amorphous In₅₄Ga₃₆W₁₀ oxide", "family": "amorphous oxide semiconductors", "design": {"base": "In", "second": "W", "second_percent": 10, "third": "Ga", "third_percent": 36, "fourth": null, "fourth_percent": 0}, "nominal_atomic_percent": {"Ga": 13.58, "In": 20.38, "O": 62.26, "W": 3.77}, "method": "One cell of this glass, which learned potentials quenched from the melt and DFT then relaxed. One cell's values scatter about the glass's. Springs kept the hot anions from pairing. So fast a quench leaves more disorder than a real glass has, and the composition may really crystallise or unmix. VASP then calculated the cells in r²SCAN+rVV10 at one k-point, without spin. A cell counts as relaxed if no force is over 0.15 eV/Å. A learned potential proposes how the ions follow a strain or a field, and directions in which it slides are pinned. That can leave one cell's modulus a fifth too high. The moduli are Voigt's averages, an upper bound. Neighbours are counted within 1.32 times the cation's usual distance to its three nearest anions, and their means are over the cations. The mean bond length averages each kind of bond's median. The formation energy is from the elements' crystals and molecules, whose runs had their own cutoff and k-meshes, with no correction. The electrons' responses are plain r²SCAN's. ε∞ is from our DFT code, by perturbation theory on a 3×3×3 mesh, with the cells as VASP had relaxed them. The ions' part of κ is VASP's, with Born charges from a finite field at one k-point. The spectrum is VASP's, of independent electrons on a 3×3×3 mesh, with the empty bands raised by HSE06's shift. Tauc's line is fitted where α is 30,000 to 200,000 per cm, and no gap is given where it ends well below the cells' lowest transitions. The index is at 633 nm, from our DFT code's ε∞, with that spectrum's dispersion.", "check_against_measurements": {"summary": "Against measurements on dense films and bulk glasses of oxides and oxynitrides, this method's mean error, and its root-mean-square error in a change, were: density 1% low and 5% (45 cases); Young's modulus 18% low and 21% (29 cases); index 1% high and 3% (34 cases); dielectric constant κ 3% low and 37% (76 cases); Tauc gap 13% low and 23% (31 cases, and 1 with no value). Over amorphous materials of all sorts, they were 1% high and 2% for 50 bond lengths, and 1% high and 13% for 53 coordination numbers. No formation energy or thermal conductivity was compared. Those cases had ε∞ from VASP's finite field at one k-point, so the index and κ with our DFT code's ε∞ haven't been compared with measurements.", "properties": {"density": {"bar": "met", "least_change_taken_as_resolved": "12%"}, "Young's modulus": {"bar": "missed, with an error in a change of 21% (23% among films), against a bar of 11% and 64% for predicting no change", "least_change_taken_as_resolved": "26%"}, "refractive index": {"bar": "missed, with an error in a change of 4.1% among films, against a bar of 3.5% and 19% for predicting no change", "least_change_taken_as_resolved": "7%"}, "dielectric constant κ": {"bar": "missed, with an error in a change of 37% (45% among films), against a bar of 15% and 90% for predicting no change", "least_change_taken_as_resolved": "57%"}, "mean bond length": {"bar": "missed, with an error in a change of 2.7% among films, against a bar of 2% and 22% for predicting no change", "least_change_taken_as_resolved": "4%"}, "mean coordination number": {"bar": "missed, with an error in a change of 13% (15% among films), against a bar of 10% and 69% for predicting no change", "least_change_taken_as_resolved": "17%"}}}, "atoms_in_the_cell": {"Ga": 14, "In": 20, "O": 63, "W": 4}, "density_g_per_cm3": 6.555, "youngs_modulus_gpa": 117.725, "mean_coordination": 5.421, "mean_bond_length_angstrom": 2.046, "formation_energy_ev_per_atom": -1.939, "static_dielectric_constant": 16.678, "refractive_index": 2.089, "tauc_gap_ev": 3.268, "bulk_modulus_gpa": 114.575, "shear_modulus_gpa": 44.299, "electronic_dielectric_constant": 4.177, "hse06_gap_between_levels_at_gamma_ev": 3.128, "failures": [], "structure_from_the_learned_potential": {"cubic_cell_side_angstrom": 10.88, "positions_angstrom": {"Ga": [[5.996, 0.732, 1.548], [10.229, 7.524, 2.92], [6.341, 6.207, 0.181], [7.547, 6.367, 4.761], [4.098, 8.433, 9.521], [10.227, 0.19, 5.326], [7.281, 0.46, 6.05], [6.335, 4.739, 8.564], [3.113, 2.715, 2.301], [1.614, 2.111, 5.025], [4.817, 8.301, 5.704], [4.678, 3.738, 10.642], [6.821, 9.254, 0.293], [8.325, 0.238, 8.992]], "In": [[1.742, 8.302, 5.141], [7.798, 3.174, 10.683], [6.191, 3.56, 2.945], [10.488, 10.315, 0.016], [9.287, 5.631, 7.614], [1.261, 10.635, 2.524], [9.27, 6.831, 10.479], [8.233, 3.326, 5.869], [1.571, 7.688, 0.222], [3.458, 0.566, 10.404], [2.675, 0.046, 7.267], [0.255, 5.075, 5.283], [3.598, 6.142, 7.815], [10.456, 1.96, 7.918], [7.22, 9.213, 3.893], [4.723, 2.45, 7.349], [3.996, 4.962, 4.907], [6.868, 8.378, 7.879], [4.211, 0.265, 4.303], [9.054, 1.599, 2.914]], "O": [[7.652, 7.502, 0.633], [4.023, 2.279, 0.743], [6.798, 7.76, 5.804], [7.181, 10.445, 7.746], [7.771, 5.206, 9.943], [10.606, 4.385, 3.341], [5.929, 8.34, 9.824], [5.324, 1.513, 3.057], [10.221, 0.375, 1.819], [1.31, 9.173, 7.311], [2.696, 7.172, 9.358], [10.182, 3.797, 6.836], [10.222, 10.665, 8.762], [8.481, 7.602, 3.582], [5.855, 3.076, 9.303], [5.483, 0.018, 10.846], [3.047, 4.25, 9.972], [3.461, 8.607, 0.527], [8.324, 10.128, 10.536], [1.989, 3.948, 5.101], [6.441, 2.115, 6.237], [4.11, 4.004, 3.101], [10.47, 5.453, 9.372], [7.436, 1.916, 1.422], [0.715, 2.926, 9.433], [5.917, 10.238, 5.27], [1.505, 3.375, 1.629], [3.365, 9.575, 5.636], [3.335, 6.82, 5.687], [10.733, 1.728, 4.304], [10.876, 7.039, 7.096], [0.335, 8.623, 1.716], [6.157, 5.242, 4.317], [2.742, 7.056, 2.778], [8.998, 1.295, 6.481], [9.689, 3.487, 0.887], [5.178, 5.725, 9.574], [7.439, 4.796, 7.201], [1.726, 5.014, 7.772], [10.041, 6.207, 1.553], [3.306, 1.655, 8.577], [0.911, 1.039, 6.539], [5.151, 8.121, 3.829], [8.428, 0.011, 4.4], [9.628, 9.462, 6.513], [3.453, 1.535, 5.818], [10.797, 8.341, 9.838], [4.619, 4.527, 6.971], [0.576, 9.894, 4.403], [9.027, 5.52, 5.418], [6.502, 9.83, 2.047], [5.19, 6.93, 1.454], [8.729, 7.609, 8.429], [3.356, 9.963, 8.954], [3.372, 9.811, 2.815], [8.689, 2.021, 9.206], [1.645, 10.834, 0.426], [2.426, 1.392, 3.399], [8.01, 3.105, 3.836], [1.214, 5.547, 0.34], [6.088, 4.351, 0.91], [0.459, 6.934, 4.297], [4.822, 7.923, 7.568]], "W": [[1.343, 4.578, 9.454], [10.555, 8.679, 7.815], [4.062, 8.074, 2.298], [0.067, 4.476, 1.633]]}}, "structure_relaxed_by_dft": {"cubic_cell_side_angstrom": 10.831, "positions_angstrom": {"Ga": [[5.913, 0.77, 1.496], [10.186, 7.497, 2.928], [6.323, 6.241, 0.094], [7.532, 6.328, 4.766], [4.084, 8.354, 9.468], [10.158, 0.207, 5.279], [7.241, 0.461, 6.012], [6.156, 4.704, 8.363], [3.105, 2.692, 2.248], [1.598, 2.13, 5.003], [4.82, 8.291, 5.688], [4.702, 3.729, 10.587], [6.774, 9.23, 0.301], [8.26, 0.253, 8.955]], "In": [[1.746, 8.301, 5.095], [7.775, 3.231, 10.607], [6.169, 3.571, 2.905], [10.443, 10.263, 0.002], [9.206, 5.56, 7.685], [1.25, 10.605, 2.501], [9.251, 6.839, 10.489], [8.233, 3.313, 5.806], [1.582, 7.646, 0.252], [3.448, 0.537, 10.33], [2.631, 0.033, 7.225], [0.303, 5.118, 5.373], [3.504, 6.117, 7.738], [10.423, 1.944, 7.903], [7.186, 9.186, 3.85], [4.696, 2.386, 7.312], [3.985, 4.951, 4.848], [6.843, 8.334, 7.854], [4.192, 0.278, 4.278], [9.017, 1.651, 2.824]], "O": [[7.635, 7.503, 0.691], [4.1, 2.211, 0.739], [6.787, 7.726, 5.801], [7.098, 10.407, 7.721], [7.763, 5.253, 9.824], [10.713, 4.383, 3.393], [5.922, 8.204, 9.806], [5.306, 1.533, 3.061], [10.159, 0.357, 1.8], [1.304, 9.083, 7.248], [2.657, 7.106, 9.332], [10.146, 3.777, 6.859], [10.167, 10.586, 8.693], [8.438, 7.576, 3.577], [5.841, 3.041, 9.219], [5.492, 10.82, 10.725], [3.03, 4.184, 10.005], [3.47, 8.607, 0.508], [8.294, 10.076, 10.492], [2.024, 3.955, 5.14], [6.407, 2.124, 6.174], [4.073, 4.026, 3.021], [10.446, 5.415, 9.415], [7.376, 1.912, 1.362], [0.7, 2.877, 9.456], [5.876, 10.171, 5.255], [1.476, 3.267, 1.551], [3.354, 9.542, 5.61], [3.293, 6.779, 5.657], [10.664, 1.763, 4.273], [10.805, 6.948, 7.087], [0.333, 8.591, 1.711], [6.117, 5.216, 4.314], [2.725, 7.031, 2.752], [8.954, 1.282, 6.47], [9.58, 3.453, 1.015], [5.105, 5.66, 9.522], [7.391, 4.788, 7.112], [1.713, 4.928, 7.769], [9.983, 6.155, 1.59], [3.245, 1.65, 8.538], [0.89, 1.028, 6.499], [5.139, 8.043, 3.819], [8.366, 0.043, 4.35], [9.574, 9.402, 6.446], [3.431, 1.529, 5.796], [10.773, 8.307, 9.798], [4.612, 4.499, 6.974], [0.554, 9.868, 4.366], [9.02, 5.481, 5.4], [6.349, 9.78, 2.048], [5.154, 6.883, 1.415], [8.709, 7.607, 8.411], [3.39, 9.898, 8.866], [3.337, 9.761, 2.812], [8.677, 2.026, 9.186], [1.641, 10.799, 0.401], [2.413, 1.395, 3.382], [7.996, 3.144, 3.777], [1.251, 5.523, 0.426], [6.114, 4.364, 0.882], [0.471, 6.929, 4.299], [4.798, 7.849, 7.544]], "W": [[1.341, 4.53, 9.475], [10.483, 8.624, 7.773], [4.066, 8.043, 2.281], [0.085, 4.442, 1.665]]}}, "run_times": ["r²SCAN response to a field in our DFT code, 4 runs (97 to 101 atoms): 29 to 37 s each on one H100."]}